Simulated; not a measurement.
{"property": "binding of a point defect to a dislocation", "host": "GaAs", "host_structure": "zinc-blende", "dislocation": "30° Shockley partial", "burgers_vector": "1/6⟨112⟩, 2.31 Å long", "line": "⟨110⟩", "glide_plane": "{111}", "core": "Ga core", "form": "glide set, with its core atoms paired along the line", "defect": "As in place of Ga", "series": ["Substitutes for Ga, and its vacancy, at the 30° Shockley partial (Ga core) in GaAs, by defect", "As in place of Ga at the dislocations of GaAs, by dislocation"], "definition": "The defect's energy in the perfect crystal less that at its best place found at the core, each over the same cell without it, so that a positive value means attraction. The defect is defined by the atoms added and removed, and may take any shape. The main value has the Fermi level at the middle of each method's own gap, and on each side the charge that HSE06 makes stable there, among those found. The cores' own bands keep their filling.", "cell": "A periodic cell of 576 atoms, 16.0 Å long along the line, has two straight dislocations of opposite sign, joined by a ribbon of intrinsic stacking fault. Each lies 19 Å from the nearest other, and the cell was strained to cancel its mean stress, except along the line. The two cores are chemically unlike, and can carry opposite charges, which shifts each one's electrostatic potential. One dislocation takes the defect.", "method": "Plane-wave PAW DFT in our DFT code, at 0 K, with no vibrations or spin–orbit coupling. Every run has a cutoff of 330 eV (the middle of its fade, and below the program's default for many elements), with our DFT code's larger frozen core for As, and Gaussian smearing of 0.01 eV. r²SCAN relaxed the structures, at its own lattice. The values in HSE06 and a dielectric-dependent r²SCAN hybrid (8.6% exact exchange, which is 1/ε∞ in r²SCAN) are single points on those. Each supercell's energy follows our DFT code's search for lower electronic states, magnetic ones included. The reference is a perfect supercell of 576 atoms with the same length along the line. Forces are under 0.02 eV/Å, at the k-point (¼, ¼, ¼). Charged cells have Kumagai and Oba's correction, with r²SCAN's static permittivity (a mean of 13.7), and the two cells are aligned by the potential at the atoms farthest from the cores. A charge counts only where our own test finds its carriers bound to the defect, and not spread through the cell or along a core. A carrier that only a hybrid's own relaxation would trap is missed.", "search": "At the core the learned potential PET-MAD made 62 relaxations, from unlike sites and from random leaps. At each charge of the main search another learned potential relaxed 42 starts. DFT relaxed 24 structures: the lowest of those and some sites picked for their strain or bonding, and at other charges its own lowest and some with a bond opened. The perfect crystal was searched likewise, with 15 in DFT.", "known_errors": "This kind of calculation missed its small check against measurements. In Si, r²SCAN binds neutral O 44% and neutral B 90% more strongly than measured, and neutral Au 53% more weakly, though measurements average over sites. A weaker check of sites, mostly against images of nitride alloys, passed with 9 of 10: in eight cases in GaN, AlN and diamond (four from one experiment) r²SCAN puts the solute on the observed side of the core, as its size alone would, and in GaN it picks the dislocation that gathers more Al, but not the one that gathers more Mg. Binding energies in other hosts, and the charge levels, are unchecked. In 15 repeats, a cell with 1.8 times the atoms changed r²SCAN's binding by 0.025 eV (3%) on average, and by up to 0.08 eV (20%) for a charged dopant in GaAs. In 5, a longer line changed it by 0.016 eV (1%) on average. In 29 random cases, two searches from different seeds, one twice as wide and neither with exchanges of atoms, gave main values within 0.05 eV in 25. For a vacancy and an interstitial in SiC they differed by 0.6 and 0.7 eV (19 and 66%). In 6 cases the energy at some charge differed by over 0.1 eV, so the other charges and the levels are less sure. On 67 bindings in 14 semiconductors, r²SCAN in VASP differed by 0.024 eV (2%) on average, and at most by 0.18 eV (43%), for Cu in InP. That leaves out five in which VASP ended in another spin state, and those in which it gave no value. In 58 tests of r²SCAN, PBEsol and RPBE on small cells, these settings gave forces within 0.5% of those at 600 eV with the default cores.", "doubts": ["A charged defect's binding here includes the electrostatic potential of a charged line, which depends on the distance to the other core, and in a real crystal on its screening."], "charge": {"at_the_core": 2, "in_the_perfect_crystal": 1}, "binding_energy_eV": {"r²SCAN": 1.38, "HSE06": 1.51, "dielectric-dependent r²SCAN hybrid": 1.44}, "agreement": "All find attraction. They span 0.13 eV, or 9% of their mean size.", "by_charge": {"+2": {"r²SCAN at the core": "3 As + 1 Ga at 2.43–2.77 Å, 0.0 μB", "r²SCAN in the perfect crystal": "4 As at 2.49 Å, 0.0 μB", "binding_eV": {"r²SCAN": 1.64, "HSE06": 1.69}}, "+1": {"r²SCAN at the core": "3 As + 1 Ga at 2.42–2.73 Å, 1.0 μB", "r²SCAN in the perfect crystal": "4 As at 2.55–2.56 Å, 1.0 μB", "binding_eV": {"r²SCAN": 1.23, "HSE06": 1.29}}, "0": {"r²SCAN at the core": "3 As + 1 Ga at 2.40–2.87 Å, 0.0 μB", "r²SCAN in the perfect crystal": "4 As at 2.60–2.61 Å, 0.0 μB", "binding_eV": {"r²SCAN": 1.0, "HSE06": 1.1}}, "−1": {"r²SCAN at the core": "not calculated", "r²SCAN in the perfect crystal": "3 As at 2.51–2.53 Å, 1.0 μB, and metastable, as freeing carriers to a band gains 0.60 eV"}, "−2": {"r²SCAN at the core": "changes the other dislocation's bonds, probably by passing carriers to it", "r²SCAN in the perfect crystal": "4 As at 2.53–3.12 Å, 0.0 μB, and metastable, as freeing carriers to a band gains 1.17 eV"}}, "charge_levels": {"about": "Transitions between the charges that count, in eV above the perfect crystal's valence edge, so with no shallow, hydrogen-like ones. HSE06 has only the charges that r²SCAN makes stable in or near its gap, at the core or in the crystal. The core's are given only within the window in which the clean core stays neutral, as judged by the clean array's bands and by opening a bond to trap two carriers.", "r²SCAN": {"crystal's_gap": 0.96, "in_the_perfect_crystal": {"+2/+1": 0.22, "+1/0": 0.61}, "window": [0.18, 0.88], "at_the_core": {"+2/+1": 0.63, "+1/0": 0.84}, "binding_eV_with_the_Fermi_level_at_the_window's_ends": [1.64, 1.0]}, "HSE06": {"crystal's_gap": 1.36, "in_the_perfect_crystal": {"+2/+1": 0.5, "+1/0": 0.86}, "window": [0.42, 1.27], "at_the_core": {"+2/+1": 0.9, "+1/0": 1.05}, "binding_eV_with_the_Fermi_level_at_the_window's_ends": [1.69, 1.1]}}, "by_place": {"about": "r²SCAN's binding at each unlike place that it relaxed, with the charge 0 there and in the perfect crystal. It leaves out 3 where the defect didn't hold that charge or the other dislocation changed, which may be lower.", "columns": ["x from the core's middle (Å)", "y", "the clean site's volume (% over the crystal's)", "nearest atoms", "binding (eV)"], "rows": [[0.3, 0.7, -1.0, "3 As + 1 Ga at 2.40–2.87 Å", 1.0], [-0.1, 0.7, -0.4, "3 As + 1 Ga at 2.41–2.88 Å", 0.99], [1.9, -2.8, 5.0, "4 As at 2.52–2.82 Å", 0.56], [-1.1, 4.0, -4.7, "4 As at 2.50–2.64 Å", 0.03], [11.1, -9.4, 0.0, "4 As at 2.58–2.62 Å", 0.01, "between the dislocations"]]}, "structures_in_r²SCAN": {"about": "Of the main states. Atoms are given in Å from the guest, with z along the line, and at the core y normal to {111}. The crystal's nearest neighbours are 2.45 Å apart. A Löwdin charge depends on its basis, and suits only a comparison of the two places.", "clean_core": {"period_ang": 8.02, "in_8.02_ang_of_line": {"rings_of_3_4_5_or_7_atoms": {"5": 3}, "atoms_without_their_four_usual_neighbours": {"Ga bonded to 3 As and 1 Ga": 2}}, "shortest_and_longest_bonds_ang": {"Ga–As": [2.41, 2.56], "Ga–Ga": [2.48, 2.48]}, "least_and_greatest_bond_angle_deg": [88, 129]}, "at_the_core": {"ang_from_the_core's_middle": 0.8, "side": "the extra half-plane's (compressed)", "clean_site's_Voronoi_volume_percent_over_the_crystal's": -1.0, "clean_site's_neighbours": {"As": 3, "Ga": 1}, "electron's_potential_energy_at_the_clean_site_over_the_far_atoms'_eV": 0.65, "nearest_atoms": "3 As + 1 Ga at 2.43–2.77 Å", "ang_off_its_site": 0.07, "host_atoms_that_moved_over_0.3_bonds": 0, "Lowdin_charge_e": 0.2, "moment_added_to_the_cell_muB": 0.0, "charge_correction_eV": 0.21, "atoms": ["As 0.00 0.00 0.00", "As 2.13 -1.08 0.46", "As 0.03 2.32 0.80", "As -2.00 -1.04 1.09", "Ga -0.04 -0.01 -2.77", "Ga -3.32 -0.25 -0.89", "Ga -1.16 3.18 -1.16", "Ga 3.31 -0.27 -1.59", "As -2.16 -1.11 -2.86", "Ga 2.37 3.07 0.65", "As 0.01 2.36 -3.15", "Ga 1.80 -3.57 0.01", "Ga 3.19 -0.18 2.57", "As -3.39 2.21 -0.99", "As 2.00 -1.07 -3.55", "Ga -1.76 -3.52 1.51", "As 3.44 2.20 -1.39", "As -0.55 -4.29 -0.44", "Ga -1.14 3.04 2.91"]}, "in_the_perfect_crystal": {"nearest_atoms": "4 As at 2.55–2.56 Å", "ang_off_its_site": 0.0, "host_atoms_that_moved_over_0.3_bonds": 0, "Lowdin_charge_e": 0.22, "moment_added_to_the_cell_muB": 1.0, "guest's_Hirshfeld_moment_muB": 0.07, "charge_correction_eV": 0.05, "atoms": ["As 0.00 0.00 0.00", "As 0.00 2.55 0.00", "As 1.21 -0.85 2.08", "As 1.21 -0.85 -2.08", "As -2.41 -0.85 0.00", "Ga -0.02 0.02 4.05", "Ga -0.02 0.02 -4.05", "Ga -1.18 3.29 -2.04", "Ga -1.18 3.29 2.04", "Ga 1.16 -3.32 2.00", "Ga 1.16 -3.32 -2.00", "Ga -2.31 -3.32 0.00", "Ga -3.50 0.02 2.04", "Ga -3.50 0.02 -2.04", "Ga 2.36 3.29 0.00", "Ga 3.52 0.02 -2.00", "Ga 3.52 0.02 2.00"]}}, "run_times": ["r²SCAN relaxation of the host alone in the dipole's cell, with a search for lower electronic states, in our DFT code (576 atoms): 48 s on one H200.", "a search of a defect's sites and shapes, with the learned potential PET-MAD, 2 runs (576 atoms): 130 to 300 s each on 16 vCPUs (AMD EPYC, Intel Xeon).", "r²SCAN relaxation of the defect in the dipole's cell, with a search for lower electronic states, in our DFT code, 24 runs (576 atoms): 46 to 285 s each on one H200.", "relaxations with a learned potential, and not DFT, 9 runs (576 atoms): 3 to 8 s each on one shared H100.", "HSE06 single point of the defect in the dipole's cell, with a search for lower electronic states, in our DFT code, 3 runs (576 atoms): 90 to 100 s each on one H200.", "HSE06 single point of the host alone in the dipole's cell, with a search for lower electronic states, in our DFT code (576 atoms): 93 s on one H100.", "r²SCAN relaxation of carriers that the clean core traps, in the dipole's cell, with a search for lower electronic states, in our DFT code, 2 runs (576 atoms): 45 to 261 s each on one H200.", "HSE06 single point of carriers that the clean core traps, in the dipole's cell, with a search for lower electronic states, in our DFT code (576 atoms): 93 s on one H200.", "dielectric-dependent r²SCAN hybrid single point of the defect in the dipole's cell, with a search for lower electronic states, in our DFT code (576 atoms): 109 s on one H200.", "dielectric-dependent r²SCAN hybrid single point of the host alone in the dipole's cell, with a search for lower electronic states, in our DFT code (576 atoms): 113 s on one H200.", "r²SCAN relaxation of the host alone in the perfect supercell, with a search for lower electronic states, in our DFT code (576 atoms): 41 s on one H100.", "r²SCAN relaxation of the defect in the perfect supercell, with a search for lower electronic states, in our DFT code, 7 runs (576 atoms): 49 to 116 s each on one H100.", "r²SCAN relaxation of the defect in the perfect supercell, with a search for lower electronic states, in our DFT code, 8 runs (576 atoms): 43 to 107 s each on one H200.", "HSE06 single point of the defect in the perfect supercell, with a search for lower electronic states, in our DFT code, 2 runs (576 atoms): 86 s each on one H200.", "HSE06 single point of the host alone in the perfect supercell, with a search for lower electronic states, in our DFT code (576 atoms): 87 s on one H200.", "HSE06 single point of the defect in the perfect supercell, with a search for lower electronic states, in our DFT code (576 atoms): 106 s on one H100.", "dielectric-dependent r²SCAN hybrid single point of the defect in the perfect supercell, with a search for lower electronic states, in our DFT code (576 atoms): 113 s on one H200.", "dielectric-dependent r²SCAN hybrid single point of the host alone in the perfect supercell, with a search for lower electronic states, in our DFT code (576 atoms): 114 s on one H200."]}